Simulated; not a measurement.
{"formula": "Al5C3N", "space_group": "P6_3/mmc", "property": "point defect", "of": {"defect": "C vacancy", "site": ["C", "4f", "1/3", "2/3", 0.14]}, "method": {"name": "HSE06 supercell at one k-point, with the atoms held where r²SCAN left them after a search in PBEsol, and corrected for its size", "program": "VASP 6.6.1, with our DFT code for the band gap and the permittivities, and pydefect 0.10.1 for the correction", "known_error": "Seven anion vacancies' levels were 0.5 eV from measured ones on average."}, "notes": ["Charges from +4 to 0 were calculated, in a supercell of 126 atoms whose images lie 8.8 Å apart. There, at one mean-value k-point, away from Γ, VASP relaxed eleven defect structures with PBEsol, and then, with r²SCAN, the best at each charge that the defect held. A relaxation stops, often at its first step in the second functional, once it is predicted to gain under 4 meV more in the first or 8 meV in the second, and that gain is counted. One that runs out of steps may have up to 50 meV left. The size correction (after Kumagai and Oba) uses a static permittivity of 14 to 25 by axis. Of two sites it is on the one that is lowest at a charge of +4, by 1.75 eV in PBEsol. Its other charges were started only there, and on another site its levels may differ.", "The remaining notes are on the crystal's structure and ground state.", "A measured crystal that otherwise matches it is reported with a distortion to a lower symmetry, which the calculated one lacks.", "The gap in r²SCAN is typically 20 to 30% too narrow, by our tests."], "caution": "Some of these results are doubtful; see the notes after them.", "structure": {"cell": {"a": 3.328, "c": 20.806}, "sites": [["Al", "2c", "1/3", "2/3", 0.25], ["Al", "4e", 0, 0, 0.1541], ["Al", "4f", "1/3", "2/3", 0.0479], ["C", "2a", 0, 0, 0], ["C", "4f", "1/3", "2/3", 0.14], ["N", "2b", 0, 0, 0.25]], "relaxed_in": "r²SCAN", "starting_structure": "a measured one from the Crystallography Open Database"}, "values": {"host_band_gap_eV": 2.32, "stable_charges": null, "transition_levels": [{"charges": "+2/0", "above_valence_band_eV": null, "below_conduction_band_eV": null}]}, "ground_state": {"method": "r²SCAN", "program": "our DFT code", "energy_above_hull_meV_per_atom": 47, "magnetic_order": "none"}, "notes_on_the_results": {"notes": ["VASP then ran HSE06 on two of the defect's structures and on the perfect cell, with the atoms held. Those are the states that were stable in r²SCAN or might become so, and the hybrid hasn't tested any other charge. The valence-band top is the perfect cell's highest level, moved by r²SCAN's step from its k-point to the true top, and the gap of 2.3 eV is HSE06's by our DFT code.", "As the Fermi level rises through the gap, the defect's charge seems to go from +2 to 0. (+2/0) isn't settled: at a charge of +1, the search for a trapped electron found only one that has at most a quarter of its orbital on any one atom, and whose depth this method can't give. Such a carrier can still be a small polaron that one atom shares with its neighbours. By r²SCAN or r²SCAN+rVV10, with the self-interaction taken out, most that we examined had over two thirds of their orbital on seven atoms. Whatever that state's energy, the charges +2 and 0 cross 2.05 eV above the valence-band top and 0.27 eV below the conduction-band bottom. The charge of 0 may not be stable at all, since the state at a charge of +1 may lie lower. No negative state was found to be stable in the gap.", "Counting from the valence-band top, the study from r²SCAN's energies, in the same gap, has (+2/0) unsettled at 2.14 eV. Not all of that study's levels are settled.", "At a charge of +2, its 5 nearest Al (at first 1.92 to 2.29 Å away) move by up to 0.3 Å outwards. At a charge of 0, its 5 nearest Al (at first 1.92 to 2.29 Å away) move by up to 0.2 Å outwards and 0.2 Å inwards.", "No run was made at a negative charge, since the search stops where PBEsol shows no level of the defect's own for more electrons, so such a state isn't ruled out.", "The study in r²SCAN has these doubts, which the hybrid hasn't tested. With the Fermi level at the valence-band top, N on C's site and a distant vacancy of N together cost 0.7 eV less, so there this vacancy may turn into such a pair. A separate search, for the crystal's doping limits, found this defect lower, with a formation energy at the valence-band top of 4.77 eV at a charge of −1, 7.12 eV at −2 and 9.68 eV at −3, though perhaps on another site. So a stable charge or a level may be missing or wrong here.", "The remaining notes are on the crystal's structure and ground state.", "The crystal's relaxation began in space group P6_3mc with 18 atoms in the primitive cell, and ended within 0.03 Å of the higher symmetry of space group P6_3/mmc."]}, "run_times": {"this_property": ["Our DFT code, r²SCAN single point (18 atoms, 98 k-points): 6 s on 4 vCPUs (AMD EPYC).", "Our DFT code, HSE06 single point with band energies (18 atoms, 98 k-points, bands at 1 k-point): 44 s on 16 vCPUs (AMD EPYC).", "Our DFT code, r²SCAN single point with band energies (18 atoms, 162 k-points, bands at 4 k-points): 10 s on 4 vCPUs (AMD EPYC).", "Our DFT code, r²SCAN DFPT Γ-point phonons, permittivity and Born charges with their ground state (18 atoms, 128 k-points, further k-points of its own for the field's response): 25 s on 16 vCPUs (AMD EPYC).", "pydefect, finite-size charge corrections, 15 runs: 2 to 5 s each on 4 vCPUs, summing to 49 s.", "Its runs, timed or not, include those on the perfect crystal, and the semilocal search for the defect's structures."]}}